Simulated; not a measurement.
{"formula": "YNi4Al", "space_group": "F-43m", "property": "electric field gradients and quadrupole couplings", "method": {"name": "r²SCAN", "program": "our DFT code", "known_error": "In our tests on 74 crystals, 83 quadrupole couplings of various elements lay typically 10% from the measured ones, and within 25% four times in five, though small ones can be far off."}, "notes": ["The gradients are for atoms at rest. Vzz is the tensor's principal value of largest size. A coupling is the size of eQVzz/h, for the isotope's tabulated quadrupole moment Q (Stone, IAEA, INDC(NDS)-0833, 2021).", "The gradient at Ni is less sure than the known error says. In our repeats of gradients over 0.3 × 10²¹ V/m² that passed our other checks, our DFT code's and VASP's sizes differed by over a quarter at 17 of 48 sites of Ni and 12 of 44 of Ir, against 4% of all others."], "values": {"sites": {"Y": {"Vzz_1e21_V_per_m2": 0.0}, "Ni": {"Vzz_1e21_V_per_m2": -3.72, "asymmetry": 0.0, "Vzz_axis": "along ⟨111⟩", "isotope": "61Ni", "quadrupole_coupling_size_MHz": 14.6, "highest_NQR_line_MHz": 7.28}, "Al": {"Vzz_1e21_V_per_m2": 0.0}}}, "structure": {"cell": {"a": 6.864}, "sites": [["Y", "4a", 0, 0, 0], ["Ni", "16e", 0.6233, 0.6233, 0.6233], ["Al", "4c", 0.25, 0.25, 0.25]], "relaxed_in": "r²SCAN", "starting_structure": "a calculated one from the Alexandria database"}, "ground_state": {"method": "r²SCAN", "program": "our DFT code", "energy_above_hull_meV_per_atom": 94, "magnetic_order": "none"}, "notes_on_the_results": {"notes": ["Among the atoms of Ni, Vzz lies along 4 different directions.", "By Löwdin's projections, Ni's d orbitals hold 8.86 electrons, and dxy + dx²−y² − (dxz + dyz)/2 − dz² is +0.08, with z along the axis of Vzz. These counts move charge from anions to cations, so they compare only between sites with like neighbours, and to about 0.03 electron. A positive imbalance makes Vzz more positive, but uneven p orbitals, which aren't counted, often outweigh it.", "The remaining notes are on the crystal's structure and ground state.", "The crystal lies 94 meV per atom above another structure of this formula, one built by analogy with a form of TbNi₄Al, in space group Cmmm."]}, "run_times": {"this_property": ["Our DFT code, r²SCAN single point with electric field gradients, 2 runs (6 atoms): 18 s (13×13×13 k-mesh) and 28 s (17×17×17 k-mesh) on 4 vCPUs (AMD EPYC).", "Our DFT code, r²SCAN single point (6 atoms, 10×10×10 k-mesh): 11 s on 4 vCPUs (Intel Xeon).", "Together these used 3.8 vCPU-minutes."]}}